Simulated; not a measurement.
{"formula": "C5H6BrNO4S", "space_group": "P2_1/c", "property": "relaxed structure and formation energy", "method": {"name": "r²SCAN+rVV10", "program": "dft", "known_error": "On molecular and organic crystals with hydrogen in our tests, none with a Hubbard U, it put 14 formation energies 0.1 eV per atom below their measured enthalpies, and made volumes 5% too small, on average. Its competing phases and elements may have used any of our builds. Put on one zero, their energies agreed within 0.13 meV per atom in nine of ten, but about one magnetic run in fifty ended in another state."}, "notes": ["The hull is built from a list of measured and predicted phases of these elements, in the same method. Most of those were relaxed by a learned potential and then loosely by DFT, which in a few left the potential's cell as it was.", "The formation energy leaves out zero-point energy, which matters with so much hydrogen.", "The cohesive energy is relative to free atoms, and not to free molecules.", "An organic compound can lie far above the hull and still keep, since its bonds change only over high barriers.", "The groups are judged by their atoms' distances, and leave out bonds to metals.", "A label such as C1 counts that element's sites, in the structure's order.", "The formation energy is relative to graphite, H₂ molecules, O₂ molecules, N₂ molecules, orthorhombic S₈ and solid Br₂.", "Our list of phases has no other structure of this formula, so none was compared.", "In a crystal of molecules, the gap in r²SCAN+rVV10 was typically 35 to 45% narrower than by G₀W₀ in our tests."], "values": {"formation_energy_eV_per_atom": -0.256, "energy_above_hull_meV_per_atom": 467, "cohesive_energy_eV_per_atom": 4.33, "band_gap_eV": 3.15, "gap_is_direct": false, "least_direct_gap_eV": 3.17, "density_g_per_cm3": 2.11, "volume_Å3_per_atom": 11.17, "magnetic_order": "none", "covalent_groups_of_non_metals_per_formula_unit": {"C5H6BrNO4S": 1}, "dimensions_of_bonding": 0, "is_polar": false, "nearest_neighbours_Å": {"C–H": 1.09, "O–N": 1.21, "C–C": 1.33, "O–S": 1.44, "C–Br": 1.86}, "neighbours": {"C1": "3 C (1 at 1.33, 1 at 1.48 and 1 at 1.51 Å)", "C2": "2 H at 1.09 Å (111° apart), 1 C at 1.53 Å and 1 S at 1.79 Å (C–C–S 106°)", "C3": "3 H (2 at 1.09 and 1 at 1.10 Å) and 1 C at 1.48 Å", "C4": "1 H at 1.09 Å, 2 C at 1.51 and 1.53 Å and 1 N at 1.53 Å", "C5": "1 C at 1.33 Å, 1 S at 1.76 Å and 1 Br at 1.86 Å", "H1, H2, H3, H4, H5 and H6": "1 C at 1.09 to 1.10 Å", "O1 and O3": "1 N at 1.21 to 1.22 Å", "O2 and O4": "1 S at 1.44 to 1.45 Å", "N": "2 O at 1.21 and 1.22 Å (125° apart) and 1 C at 1.53 Å", "S": "2 O at 1.44 and 1.45 Å (117° apart) and 2 C at 1.76 and 1.79 Å", "Br": "1 C at 1.86 Å"}, "lowest_mixture_of_other_formulas": [{"formula": "NH4Br", "space_group": "P-43m", "share_of_atoms": 0.333, "formation_energy_eV_per_atom": -0.6, "structure_is_from": "the Materials Project"}, {"formula": "CO2", "space_group": "Pa-3", "share_of_atoms": 0.25, "formation_energy_eV_per_atom": -1.384, "structure_is_from": "the Materials Project"}, {"formula": "C", "share_of_atoms": 0.194}, {"formula": "H2O", "space_group": "R-3", "share_of_atoms": 0.167, "formation_energy_eV_per_atom": -1.067, "structure_is_from": "the Materials Project"}, {"formula": "S", "share_of_atoms": 0.056}], "energy_above_that_mixture_meV_per_atom": 467}, "measured": ["Measured at 185 K: a = 5.073 Å, b = 18.465 Å, c = 10.029 Å and β = 115.12° (Strauss et al., Acta Crystallographica C, 2003; COD 2013155). The relaxed volume is 5.4% smaller. In the measured cell, the relaxed fractional coordinates put every atom but H within 0.12 Å of its measured place, and every H within 0.22 Å. A measured place of H is often rough, above all where it was found with X-rays, which hardly see H and put it too near the atom that it is bonded to.", "Measured: volume 11.81 Å³/atom (185 K, diffraction)."], "structure": {"cell": {"a": 4.971, "b": 17.816, "c": 9.99, "beta": 114.61}, "sites": [["C", "4e", 0.0188, 0.1, 0.2484], ["C", "4e", 0.0279, 0.2185, 0.3842], ["C", "4e", 0.1467, 0.0281, 0.229], ["C", "4e", 0.1523, 0.1393, 0.3953], ["C", "4e", 0.2059, 0.6376, 0.3528], ["H", "4e", 0.008, 0.0015, 0.1249], ["H", "4e", 0.0419, 0.7323, 0.0288], ["H", "4e", 0.1771, 0.5108, 0.8188], ["H", "4e", 0.1878, 0.2409, 0.8801], ["H", "4e", 0.3666, 0.0385, 0.2324], ["H", "4e", 0.3927, 0.1398, 0.4421], ["O", "4e", 0.1781, 0.5733, 0.0335], ["O", "4e", 0.2529, 0.7152, 0.8774], ["O", "4e", 0.2729, 0.0865, 0.6291], ["O", "4e", 0.4371, 0.2185, 0.2233], ["N", "4e", 0.0764, 0.0953, 0.5069], ["S", "4e", 0.2853, 0.7236, 0.2903], ["Br", "4e", 0.4315, 0.6124, 0.5492]], "relaxed_in": "r²SCAN+rVV10", "before_relaxation": {"source": "a measured one from the Crystallography Open Database", "space_group": "P2_1/c", "cell": {"a": 5.073, "b": 18.465, "c": 10.029, "beta": 115.12}, "sites": [["C", "4e", 0.0172, 0.1013, 0.2488], ["C", "4e", 0.0249, 0.2161, 0.3825], ["C", "4e", 0.1424, 0.0312, 0.2305], ["C", "4e", 0.1506, 0.1401, 0.3963], ["C", "4e", 0.2035, 0.6378, 0.3525], ["H", "4e", 0.0203, 0.0107, 0.1364], ["H", "4e", 0.0315, 0.7255, 0.038], ["H", "4e", 0.1539, 0.5016, 0.8072], ["H", "4e", 0.1679, 0.248, 0.8866], ["H", "4e", 0.3338, 0.0392, 0.2362], ["H", "4e", 0.3623, 0.1429, 0.4308], ["O", "4e", 0.1728, 0.5784, 0.0305], ["O", "4e", 0.2623, 0.7211, 0.8792], ["O", "4e", 0.2786, 0.0842, 0.6254], ["O", "4e", 0.4454, 0.2138, 0.2237], ["N", "4e", 0.0786, 0.0969, 0.5059], ["S", "4e", 0.2853, 0.72, 0.2909], ["Br", "4e", 0.4264, 0.6127, 0.5492]]}}, "notes_on_the_results": {"notes": ["DFT reaches this structure both by itself and after a learned potential has taken the relaxation's first steps. No distortion of lower symmetry was looked for, except any that an order of spins or orbitals brings, so the crystal may be unstable against one.", "Its volume ends 5% smaller than in the measured structure from which it began. The calculation leaves out thermal and zero-point expansion.", "The strongest bonds, judged by their lengths, form separate C₅H₆O₄NSBr groups, and the shortest contact between those is H–O at 2.19 Å. Between atoms other than H it is O–Br at 2.96 Å.", "No moments survive from a start with parallel spins.", "The band gap is indirect, from a point near k = (0.47, 0.05, −0.15) to the zone-boundary point k = (0.5, 0, −0.5). At their nearest, the two edges' k-points lie 0.23 Å⁻¹ apart. The least direct gap lies at a point near k = (0.5, 0, −0.38). Here k is in the reciprocal axes of the conventional cell."]}, "run_times": {"relaxation_and_ground_state": ["The learned potential PET-MAD, first guess at the structure, which DFT may not use (72 atoms): 34 s on 4 vCPUs (AMD EPYC).", "r²SCAN+rVV10 single point, 2 runs (72 atoms, 12 k-points, spin-polarised): 30 to 38 s each on 16 vCPUs (Intel Xeon).", "r²SCAN+rVV10 relaxation, 4 runs (72 atoms): from 37 s (8 k-points, 8 steps) to 79 s (12 k-points, 13 steps) on 16 vCPUs (Intel Xeon), summing to 3.5 min.", "r²SCAN+rVV10 single point with band energies, 3 runs (72 atoms, 12 k-points): from 38 s (bands at 27 k-points) to 41 s (bands at 39 k-points) on 16 vCPUs (Intel Xeon), summing to 2.0 min.", "Together these used 1.8 vCPU-hours."]}}